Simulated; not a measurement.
{"material": "amorphous SiO₂/largely crystalline HfO₂ with an oxide layer of 50% Al and 50% Ce, at 10.9×10¹⁴ cations/cm²", "family": "thinner and thicker dipole layers between amorphous silica and largely crystalline hafnia", "design": {"dopant": "Al", "codopant": "Ce", "share": 50, "cations": 12}, "added_cations_1e14_per_cm2": {"Al": 5.44, "Ce": 5.44}, "method": "Learned potentials made this structure. NEP89 quenched the two films, and PET-MAD relaxed them, and then, with every mass set to 25 u, melted the middle of the stack at 5000 K, held it at 3200 K for 4.5 ps, cooled it to 1400 K in 9 ps and then to 100 K, and relaxed it. r²SCAN at 500 eV (PAW, Γ point, dipole correction) then relaxed it for up to 12 steps, towards 0.12 eV/Å. Atoms tagged 0 stayed where the potentials put them, and those tagged 2 moved as one body. The undoped stacks' and crystalline oxides' values were calculated beforehand in the DFT code, with the same PAW files. A threshold shift is the vacuum step of a blank, which is the same stack with a layer of HfO₂, less this stack's. The blank's layer has as many cations as this one. What HSE06 adds to the blank is taken from a blank with eight. No cell was tested for whether bonds still join the silica to the hafnia.", "check_against_measurements": "At this dose the method failed its check. With La, Al and Y, mean shifts from the blank were 0.37 V off, where predicting no shift gives 0.29, though the three came out in the measured order. From the stack with no layer, which wasn't the check's zero, they were 0.20 V off. The measured values were interpolated or scaled from other doses, and the other elements and quantities are unchecked at this one. Measured with Al alone, in other stacks: +40 mV for each 10¹⁴/cm² (Suarez-Segovia et al., IEEE Electron Device Letters), and +0.12 V for 0.56 nm of its oxide (Zheng et al., IEEE Transactions on Electron Devices, 2022). No measured shift was compared for Ce.", "limits": "There is no silicon channel, gate metal or fixed charge, and the layer was put at the interface by hand. The potentials have no explicit long-range electrostatics. PET-MAD's energies favour large dipoles more than r²SCAN's do, so it probably exaggerates differences between layers. The slab's free faces can set its gap. The melt's height is fixed by an assumed volume for each oxide, which the added thickness mostly repeats.", "note": "This is one small glass. Its step scatters from glass to glass by 0.6 to 1.2 V, depending on the layer, so only the mean of many is a prediction. A state's shares are as the DFT code divides it among the atoms, and another division would give other shares.", "zero_of_the_shifts": "The blank only adds HfO₂ to HfO₂, which should shift nothing, yet its vacuum step lies 0.41 ± 0.05 V from that of the stack with no layer, for an unknown cause. So the zero of these shifts is unsure by about that much, and those from the blank were mostly more negative than the measured ones.", "threshold_shift_of_all_cells_V": {"mean": -0.475, "standard_error": 0.065, "cells": 122, "mean_from_the_stack_with_no_layer": -0.058}, "r2SCAN": {"vacuum_step_hafnia_less_silica_eV": -1.457, "slab_gap_eV": 1.364, "highest_filled_state_shares": {"Si": 0.03, "O": 0.91, "Hf": 0.0, "Ce": 0.06, "Al": 0.0}, "lowest_empty_state_shares": {"Si": 0.0, "O": 0.04, "Hf": 0.0, "Ce": 0.96, "Al": 0.0}, "threshold_shift_V": -0.263, "largest_force_left_eV_per_angstrom": 0.077, "dopants": {"Al": {"effective_coordination_number": 4.48, "oxygen_bond_angstrom": 1.813, "share_of_its_oxygens_on_Si": 0.21, "share_of_its_oxygens_on_Hf": 0.62}, "Ce": {"effective_coordination_number": 4.77, "oxygen_bond_angstrom": 2.228, "share_of_its_oxygens_on_Si": 0.46, "share_of_its_oxygens_on_Hf": 0.46}}, "Si_O_Si_bridges": 40, "oxygens_on_one_Si": 16, "O_O_bonds": 0}, "structure_from_the_learned_potentials": {"cell_angstrom": [10.5, 10.5, 31.0], "elements": "Si O O Si Si O O O O Si O O O Si O Si O Si O O O O Si O Si Si Si Si O O Si O O O Si Si Si Si O O O O Si O O O Si O O O O O O O O Si O O O O O O O O O Si O Si O Si O Si O O O Hf O O Hf O Hf Hf Hf O O Hf Hf O Hf O O O Hf O Hf O O O O O Hf Hf O O Hf O Hf O O O O O O Hf Hf O O Hf O O O O O Hf O Hf O O O Hf O Hf O O O Hf Hf O O Hf O O O O O Ce O Al Al O Ce O O O O O O O O O Al O Ce O Al Al O O O O O Ce O O Al Ce Ce", "tags": "011110101110101011011100011100110011010010000101001111111101111000100001212211212121211222211211112122212211112111122122121122222212211212112121111111111111111111111111111111111", "positions_angstrom": [[6.169, 8.598, 8.867], [0.631, 8.06, 15.884], [9.906, 3.245, 9.919], [10.277, 6.852, 15.168], [10.354, 0.581, 14.015], [3.147, 6.063, 7.108], [3.47, 4.883, 11.342], [7.966, 6.501, 6.364], [5.47, 8.44, 10.334], [8.419, 7.629, 12.979], [1.438, 0.975, 14.123], [3.481, 0.656, 8.528], [7.253, 6.68, 13.635], [1.668, 5.991, 7.798], [7.975, 9.044, 13.656], [1.436, 3.488, 6.499], [2.403, 8.59, 13.955], [2.942, 8.08, 12.539], [7.749, 8.847, 9.058], [8.486, 4.674, 17.943], [5.165, 0.669, 10.568], [1.779, 7.328, 11.778], [9.06, 3.06, 6.844], [9.16, 4.525, 7.489], [2.323, 1.757, 8.715], [10.355, 4.077, 11.227], [5.299, 2.909, 13.11], [0.893, 6.977, 10.503], [2.502, 4.258, 5.486], [5.231, 5.897, 5.708], [8.883, 7.904, 9.81], [9.213, 4.016, 12.332], [0.892, 1.212, 9.237], [1.892, 6.64, 9.278], [4.998, 9.697, 11.31], [2.238, 8.245, 15.525], [6.396, 6.218, 6.852], [3.903, 5.372, 12.842], [6.425, 4.864, 7.789], [9.197, 1.808, 7.878], [6.187, 6.241, 16.216], [5.918, 7.503, 7.708], [6.14, 3.351, 7.212], [2.119, 2.193, 7.163], [5.834, 2.175, 8.282], [2.986, 2.814, 9.766], [3.899, 4.96, 6.135], [3.46, 9.349, 11.699], [10.445, 3.09, 5.904], [4.702, 3.563, 6.463], [2.679, 4.939, 13.805], [3.822, 2.529, 12.353], [0.073, 5.637, 10.839], [9.989, 10.399, 15.448], [5.267, 4.56, 13.208], [2.862, 3.37, 11.285], [4.97, 10.135, 15.684], [8.887, 0.849, 10.317], [7.493, 2.953, 6.33], [6.613, 2.264, 12.464], [8.309, 7.621, 11.34], [10.44, 8.266, 10.158], [4.139, 6.989, 12.873], [9.209, 6.753, 8.696], [0.376, 6.528, 6.877], [5.028, 0.92, 8.946], [9.868, 7.124, 13.601], [9.854, 1.72, 9.36], [5.696, 10.062, 8.446], [9.309, 6.097, 7.247], [1.32, 4.409, 7.859], [1.59, 4.35, 14.874], [7.316, 10.125, 23.696], [10.389, 0.723, 20.515], [2.062, 2.39, 25.462], [5.566, 3.761, 23.987], [3.976, 9.328, 20.043], [4.278, 6.443, 19.523], [3.818, 6.344, 25.09], [8.858, 6.645, 15.922], [2.066, 3.76, 23.989], [4.055, 9.893, 17.838], [9.065, 9.011, 23.989], [0.269, 8.876, 20.061], [5.568, 5.199, 25.513], [7.124, 2.118, 21.384], [8.998, 4.703, 19.947], [7.314, 7.599, 23.505], [0.318, 6.346, 25.09], [0.313, 7.598, 23.505], [9.066, 7.641, 25.463], [5.655, 8.801, 21.862], [1.827, 10.181, 20.497], [5.568, 10.449, 25.512], [3.664, 2.24, 21.405], [2.113, 8.674, 21.875], [9.06, 3.175, 21.655], [8.987, 8.706, 21.802], [2.063, 7.639, 25.465], [0.387, 3.464, 14.371], [2.065, 9.01, 23.991], [7.318, 6.346, 25.089], [3.81, 7.598, 23.506], [7.171, 3.34, 19.79], [0.316, 1.097, 25.087], [0.316, 10.124, 23.699], [0.179, 7.309, 21.278], [7.065, 8.425, 19.803], [4.761, 8.088, 17.555], [0.489, 3.988, 19.933], [0.312, 2.348, 23.503], [2.328, 1.771, 19.799], [7.729, 1.488, 17.129], [0.54, 2.408, 21.367], [7.279, 7.269, 21.448], [9.066, 10.449, 25.513], [3.809, 2.348, 23.504], [2.392, 2.832, 17.934], [0.318, 4.875, 23.7], [2.066, 10.448, 25.513], [2.085, 3.663, 21.918], [5.563, 2.391, 25.458], [5.474, 6.241, 21.683], [3.89, 7.598, 21.235], [2.069, 5.198, 25.514], [3.816, 1.097, 25.088], [9.063, 2.391, 25.459], [3.816, 4.874, 23.699], [5.564, 7.64, 25.461], [9.066, 3.762, 23.987], [7.967, 4.099, 15.026], [7.317, 1.097, 25.086], [3.815, 10.124, 23.699], [9.704, 6.62, 19.324], [5.297, 1.05, 21.104], [5.565, 9.012, 23.988], [5.492, 4.797, 20.164], [7.311, 2.35, 23.502], [3.72, 1.49, 17.254], [4.22, 6.173, 17.471], [9.067, 5.199, 25.513], [1.983, 6.35, 20.907], [7.317, 4.876, 23.697], [2.534, 9.689, 16.209], [0.753, 1.865, 17.478], [8.002, 7.227, 18.076], [9.076, 6.024, 21.645], [9.217, 3.418, 13.953], [2.156, 4.838, 20.02], [5.343, 4.5, 18.046], [7.964, 0.537, 12.218], [1.298, 3.404, 11.675], [5.088, 2.358, 14.628], [3.117, 6.978, 15.939], [7.654, 0.318, 20.739], [8.874, 9.805, 18.526], [2.47, 4.93, 18.202], [7.318, 8.962, 16.641], [3.692, 3.821, 20.071], [2.489, 3.426, 15.887], [9.164, 9.884, 20.345], [2.109, 0.998, 22.039], [3.323, 1.239, 15.026], [2.104, 9.947, 18.526], [7.472, 5.762, 15.098], [5.923, 9.944, 20.388], [5.55, 3.492, 21.857], [5.869, 0.004, 18.626], [5.836, 9.824, 12.671], [0.797, 5.653, 15.429], [9.084, 1.67, 13.897], [7.035, 3.367, 17.146], [9.994, 10.284, 12.659], [7.228, 5.908, 19.848], [7.376, 10.383, 17.715], [0.3, 10.334, 17.326], [6.067, 8.608, 14.912]]}, "structure_after_r2SCAN": {"cell_angstrom": [10.5, 10.5, 31.0], "elements": "Si O O Si Si O O O O Si O O O Si O Si O Si O O O O Si O Si Si Si Si O O Si O O O Si Si Si Si O O O O Si O O O Si O O O O O O O O Si O O O O O O O O O Si O Si O Si O Si O O O Hf O O Hf O Hf Hf Hf O O Hf Hf O Hf O O O Hf O Hf O O O O O Hf Hf O O Hf O Hf O O O O O O Hf Hf O O Hf O O O O O Hf O Hf O O O Hf O Hf O O O Hf Hf O O Hf O O O O O Ce O Al Al O Ce O O O O O O O O O Al O Ce O Al Al O O O O O Ce O O Al Ce Ce", "tags": "011110101110101011011100011100110011010010000101001111111101111000100001212211212121211222211211112122212211112111122122121122222212211212112121111111111111111111111111111111111", "positions_angstrom": [[6.169, 8.598, 8.867], [0.685, 8.255, 15.851], [9.884, 3.236, 9.945], [10.336, 7.04, 15.146], [10.393, 0.752, 13.956], [3.147, 6.063, 7.108], [3.445, 4.959, 11.26], [7.966, 6.501, 6.364], [5.497, 8.464, 10.353], [8.452, 7.764, 12.961], [1.459, 1.2, 14.044], [3.481, 0.656, 8.528], [7.295, 6.823, 13.633], [1.668, 5.991, 7.798], [7.987, 9.188, 13.61], [1.436, 3.488, 6.499], [2.414, 8.766, 13.881], [2.904, 8.184, 12.472], [7.749, 8.847, 9.058], [8.547, 4.912, 17.901], [5.188, 0.696, 10.567], [1.73, 7.391, 11.774], [9.06, 3.06, 6.844], [9.16, 4.525, 7.489], [2.323, 1.757, 8.715], [10.348, 4.123, 11.213], [5.321, 3.07, 13.05], [0.884, 7.015, 10.477], [2.502, 4.258, 5.486], [5.231, 5.897, 5.708], [8.895, 7.927, 9.787], [9.205, 4.106, 12.319], [0.892, 1.212, 9.237], [1.892, 6.64, 9.278], [4.988, 9.728, 11.297], [2.282, 8.453, 15.46], [6.396, 6.218, 6.852], [3.878, 5.495, 12.741], [6.425, 4.864, 7.789], [9.197, 1.808, 7.878], [6.26, 6.469, 16.202], [5.918, 7.503, 7.708], [6.14, 3.351, 7.212], [2.119, 2.193, 7.163], [5.834, 2.175, 8.282], [2.978, 2.829, 9.759], [3.899, 4.96, 6.135], [3.42, 9.418, 11.58], [10.445, 3.09, 5.904], [4.702, 3.563, 6.463], [2.655, 5.083, 13.715], [3.831, 2.641, 12.344], [0.06, 5.678, 10.811], [10.066, 10.553, 15.387], [5.259, 4.716, 13.112], [2.85, 3.439, 11.253], [5.044, 10.365, 15.644], [8.871, 0.831, 10.278], [7.493, 2.953, 6.33], [6.623, 2.411, 12.404], [8.346, 7.693, 11.335], [10.45, 8.308, 10.104], [4.112, 7.108, 12.787], [9.209, 6.753, 8.696], [0.376, 6.528, 6.877], [5.028, 0.92, 8.946], [9.908, 7.296, 13.586], [9.854, 1.72, 9.36], [5.696, 10.062, 8.446], [9.309, 6.097, 7.247], [1.32, 4.409, 7.859], [1.6, 4.53, 14.83], [7.362, 10.388, 23.621], [10.444, 0.985, 20.413], [2.109, 2.652, 25.387], [5.613, 4.024, 23.912], [4.042, 9.583, 19.965], [4.332, 6.704, 19.464], [3.864, 6.607, 25.014], [8.918, 6.827, 15.901], [2.112, 4.022, 23.914], [4.105, 10.129, 17.771], [9.112, 9.274, 23.914], [0.325, 9.139, 19.99], [5.615, 5.462, 25.438], [7.173, 2.365, 21.319], [9.046, 4.949, 19.907], [7.361, 7.862, 23.43], [0.364, 6.609, 25.014], [0.359, 7.861, 23.43], [9.112, 7.903, 25.387], [5.708, 9.064, 21.782], [1.878, 10.436, 20.42], [5.614, 10.712, 25.437], [3.719, 2.494, 21.337], [2.169, 8.934, 21.798], [9.102, 3.426, 21.579], [9.03, 8.968, 21.714], [2.109, 7.902, 25.389], [0.36, 3.658, 14.399], [2.111, 9.273, 23.916], [7.364, 6.608, 25.013], [3.857, 7.861, 23.431], [7.222, 3.581, 19.72], [0.362, 1.359, 25.012], [0.362, 10.386, 23.624], [0.236, 7.573, 21.211], [7.084, 8.666, 19.721], [4.804, 8.322, 17.476], [0.531, 4.243, 19.86], [0.358, 2.61, 23.428], [2.389, 2.021, 19.729], [7.842, 1.688, 17.072], [0.587, 2.654, 21.301], [7.323, 7.531, 21.381], [9.112, 10.712, 25.438], [3.856, 2.61, 23.428], [2.437, 3.08, 17.875], [0.364, 5.138, 23.624], [2.113, 10.711, 25.438], [2.127, 3.936, 21.823], [5.61, 2.653, 25.383], [5.52, 6.498, 21.628], [3.935, 7.853, 21.165], [2.115, 5.46, 25.439], [3.863, 1.359, 25.012], [9.11, 2.653, 25.383], [3.863, 5.137, 23.624], [5.61, 7.903, 25.386], [9.113, 4.024, 23.912], [7.974, 4.268, 15.023], [7.363, 1.36, 25.01], [3.862, 10.386, 23.624], [9.736, 6.896, 19.264], [5.346, 1.306, 21.026], [5.612, 9.274, 23.913], [5.539, 5.054, 20.116], [7.358, 2.613, 23.427], [3.749, 1.717, 17.185], [4.257, 6.4, 17.43], [9.114, 5.462, 25.438], [2.028, 6.606, 20.838], [7.363, 5.139, 23.622], [2.602, 9.897, 16.128], [0.813, 2.106, 17.389], [8.03, 7.459, 18.021], [9.135, 6.278, 21.581], [9.205, 3.556, 13.948], [2.196, 5.07, 19.992], [5.396, 4.738, 17.998], [7.968, 0.651, 12.188], [1.294, 3.464, 11.672], [5.148, 2.554, 14.583], [3.186, 7.198, 15.863], [7.701, 0.568, 20.657], [8.92, 10.012, 18.47], [2.522, 5.172, 18.154], [7.372, 9.173, 16.593], [3.75, 4.076, 20.01], [2.544, 3.633, 15.823], [9.221, 10.142, 20.276], [2.147, 1.265, 21.962], [3.366, 1.457, 14.971], [2.155, 10.2, 18.448], [7.531, 5.943, 15.106], [5.957, 10.203, 20.313], [5.607, 3.741, 21.785], [5.924, 0.263, 18.541], [5.761, 9.872, 12.698], [0.863, 5.852, 15.411], [9.096, 1.808, 13.866], [7.104, 3.566, 17.161], [10.026, 10.442, 12.611], [7.28, 6.15, 19.802], [7.436, 10.599, 17.653], [0.343, 10.576, 17.283], [6.077, 8.786, 14.88]]}, "run_times": ["melt and quench of 2 cells with the learned potential PET-MAD, 64 runs (177 atoms): 2,208 to 4,843 s each on 4 vCPUs (AMD EPYC, Intel Xeon).", "r²SCAN relaxation, 127 runs (177 atoms): 506 to 12,526 s each on 16 vCPUs (AMD EPYC, Intel Xeon).", "HSE06 single point, 4 runs (177 atoms): 598 to 713 s each on 16 vCPUs (AMD EPYC).", "r²SCAN relaxation, with no result as it passed its time limit: 21,604 s on 16 vCPUs (AMD EPYC)."]}